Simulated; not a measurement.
{"step": "Al(Me-amd)* → Al* + Me-amd*", "abbreviations": {"Me-amd": "N,N'-dimethylacetamidinate, C4H9N2"}, "face": "RhAl(110)", "about": "Part of a network of reactions for the thermal atomic layer deposition of RhAl on itself. The slab was cut from the crystal at rev-vdW-DF2's lattice (a = 2.990 Å), and is 6.4 Å thick, with its lowest 50% of atoms held and Al and Rh outermost. In rev-vdW-DF2 it had the lowest surface energy of 8 endings of 5 low-index faces that aren't polar, each in its smallest cell, at chemical potentials midway between those of the film's equilibria with its two neighbouring solids. In rev-vdW-DF2's tests of this slab with Cl, CO and an adatom, a finer k-mesh than the energies' moved an energy of adsorption by up to 0.04 eV (2.3%), a wider cell (where the site was the same) by 0.009 eV (0.5%), and more held layers by 0.06 eV (3.7%), where the percentages are of those energies' mean size.", "method": "Plane-wave PAW DFT in our DFT code. rev-vdW-DF2 made the structures and vibrations, from starts that learned potentials proposed, and r²SCAN+rVV10, optB88-vdW and RPBE are single points on those structures. optB88-vdW is close kin to rev-vdW-DF2, so their agreement shows little, and RPBE has no dispersion, so it binds large fragments too weakly. A star marks what is adsorbed. Each fragment is alone in its cell on a clean face, where a film that grows is crowded and rough. Energies are electronic, with no zero-point energy unless they say so. The slab is Al32Rh32, with its lowest 32 atoms held, in a cell of 1.01 nm² by 25 Å, with a dipole correction. Its k-mesh is 2×2 shifted for structures and 3×3 for energies, which are extrapolated from a Gaussian smearing of 0.2 eV. Each energy had a search for lower electronic states. rev-vdW-DF2's also tested for a magnet, and the other methods have spin only where it found one. Wavenumbers are with the slab held still, so by the reduced mass the stretch of a bond to one of its atoms is too low, by up to about half where that atom is much the lighter. Reactants and products are each at their lowest found, and apart, from runs that aren't among those timed here. Atoms count as bonded within 1.22 times the sum of their covalent radii plus 0.1 Å, and hollows of different stacking aren't told apart.", "search": "The learned potential PET-MAD began 32 scans, and refined the lowest, which it also tried at 24 other places. Another learned potential climbed from 32 copies of the lowest tops. DFT tried 2 of the lowest paths, and a lower one may exist. Moves between sites and conformers are taken to be faster than the step. One calculator jumped between all these structures, which is the likely cause of any warning on its trajectory's energy.", "known_errors": ["Against 15 barriers of small molecules on Ru, Rh, Ir and NiAl, derived from measurements (three are those of functionals that match molecular beams, one of them RPBE), the mean absolute error was 0.41 eV (46% of the mean size) in rev-vdW-DF2, 0.50 (55%) in r²SCAN+rVV10, 0.35 (39%) in optB88-vdW and 0.16 (18%) in RPBE. On average rev-vdW-DF2 put the 7 from the gas 0.56 eV (77%) too low, the 5 splittings on the surface 0.29 eV (31%) too low and the 3 recombinations 0.28 eV (22%) too high. In rev-vdW-DF2, 29 differences between them of over 0.2 eV (0.87 on average) were 58% off, and 86% had the right sign. So rev-vdW-DF2 missed our pass mark (0.2 eV and 25%, with differences under 50% off and 85% right in sign). RPBE met it. Trends between faces are barely tested. No measured case had a halogen, a precursor or a large ligand, or was on Mo or a silicide.", "In all 26 whole reactions that were checked against tabulated enthalpies (of metal halides, carbonyls and RuO₄), all four methods put the way from the gaseous precursor to the film too far uphill, by a mean 1.6 to 1.9 eV a molecule (47% to 57% of the mean size). Their spread doesn't show this error, and how it's shared among the steps is unknown.", "A random 162 steps were searched again on PET-MAD alone, about three times as hard and from another seed. In rev-vdW-DF2 its top was over 0.1 eV lower (about 14% of a typical barrier) in 24, and that much higher in 11. Only 10 of the lower ones were converged saddles that lead to the products, and those were at most 0.5 eV lower.", "As a test of the program alone, VASP made r²SCAN+rVV10 single points on the same structures for 1099 steps of smaller fragments without spin. Its barriers differed from our DFT code's by a mean 0.004 eV (0.6% of their mean size), and by at most 0.03."], "outcome": "The top is a saddle that was converged on DFT's forces, with a negative curvature along its mode. DFT relaxations from its two sides gave the structures before and after it. Those could stop at 0.05 eV/Å, so either may be a shelf and no true minimum. It's the highest point of a path of several stages, not all of which DFT followed.", "top_above_the_reactants_eV": {"rev-vdW-DF2": 1.29, "r²SCAN+rVV10": 1.44, "optB88-vdW": 1.28, "RPBE": 2.07, "range": "0.79 eV, 52% of their mean size (0.16 eV without RPBE)"}, "reaction_energy_eV": {"rev-vdW-DF2": 0.95, "r²SCAN+rVV10": 1.04, "optB88-vdW": 0.98, "RPBE": 1.66, "range": "0.71 eV, 61% of their mean size (0.09 eV without RPBE)", "signs": "agree"}, "rates": {"about": "By transition-state theory, at kT/h over the highest in free energy of the top and the two sides, with no tunnelling, diffusion or count of equivalent paths. Where two fragments meet, a constant is per site, and is to be multiplied by both coverages. The adsorbate's atoms vibrate harmonically on a rigid slab, with imaginary modes and those under 50 cm⁻¹ raised to that, which understates the entropy of what is loosely bound.", "°C": [200, 300, 400], "forward": {"rev-vdW-DF2_zero_point_change_to_the_top_eV": 0.0, "rev-vdW-DF2_prefactor_over_the_top_at_300_°C_per_s": "3.0e+10", "log10_rate_constant_per_s": {"rev-vdW-DF2": [-3.2, -0.9, 0.8], "r²SCAN+rVV10": [-4.9, -2.2, -0.4], "optB88-vdW": [-3.1, -0.7, 0.9], "RPBE": [-11.5, -7.7, -5.0], "range": [8.4, 7.0, 5.9], "range_without_RPBE": [1.8, 1.5, 1.3]}}, "backward": {"rev-vdW-DF2_zero_point_change_to_the_top_eV": -0.01, "rev-vdW-DF2_prefactor_over_the_top_at_300_°C_per_s": "1.8e+12", "log10_rate_constant_per_s": {"rev-vdW-DF2": [8.7, 9.4, 9.8], "r²SCAN+rVV10": [8.1, 8.8, 9.3], "optB88-vdW": [9.2, 9.7, 10.1], "RPBE": [8.0, 8.8, 9.3], "range": [1.2, 0.9, 0.8], "range_without_RPBE": [1.1, 0.9, 0.8]}}}, "in_rev-vdW-DF2": {"apart": {"Al(Me-amd)*": "Al to 2 Al and 2 Rh", "Al*": "Al to 2 Al and 2 Rh", "Me-amd*": "N to 1 Al; N to 1 Rh"}, "along_the_path": {"before": {"eV_against_the_top_on_the_structures_mesh": -0.6, "parting_Al1–N12_Å": 1.89, "bonded": "Al to 2 Al and 2 Rh; N to 1 Al"}, "top": {"eV_against_the_top_on_the_structures_mesh": 0.0, "parting_Al1–N12_Å": 2.91, "bonded": "Al to 2 Al and 2 Rh; N to 1 Al (×2)"}, "after": {"eV_against_the_top_on_the_structures_mesh": -0.1, "parting_Al1–N12_Å": 3.48, "bonded": "Al to 2 Al and 2 Rh; N to 1 Al; N to 1 Al and 1 Rh"}}, "at_the_top": {"bonds_to_the_slab_Å": {"Al1–Rh(s)": [2.4, 2.41], "Al1–Al(s)": [2.82, 2.84], "N6–Al(s)": [1.97], "N12–Al(s)": [2.05]}, "own_bonds_Å": {"C2–N6": 1.47, "N6–C7": 1.32, "C7–C8": 1.51, "C7–N12": 1.36, "N12–C13": 1.47}, "bader_charge_e": 0.07, "bader_charges_e": {"Al1": 0.98, "C2": 0.32, "N6": -1.34, "C7": 1.0, "C8": 0.01, "N12": -1.31, "C13": 0.3}, "work_function_eV": {"clean": 5.05, "with_it": 3.6}, "d_band_centre_of_the_bonded_atoms_when_clean_eV": -1.61, "largest_move_of_a_slab_atom_Å": 0.23, "wavenumbers_cm-1": "56i 55 89 94 103 144 185 198 204 214 234 260 280 290 361 433 515 545 607 808 947 1000 1018 1073 1086 1094 1127 1134 1329 1357 1375 1397 1408 1417 1427 1433 1444 1459 1512 2841 2903 2926 2944 2962 2971 2984 3013 3078", "structure_Å": "Al1 0.00 0.00 1.77; C2 3.77 2.07 3.02; H3 3.09 2.17 3.87; H4 4.81 2.02 3.38; H5 3.67 2.98 2.40; N6 3.44 0.91 2.18; C7 3.15 -0.25 2.76; C8 3.39 -0.46 4.23; H9 2.44 -0.51 4.78; H10 3.91 -1.41 4.40; H11 4.00 0.34 4.66; N12 2.60 -1.26 2.03; C13 2.49 -2.56 2.72; H14 1.83 -2.52 3.60; H15 3.47 -2.96 3.03; H16 2.06 -3.30 2.01; Al(s) -1.76 1.23 -0.09; Al(s) 1.90 -1.27 0.11; Rh(s) 0.87 1.19 -0.14; Rh(s) -0.79 -1.28 -0.10; Al(s) 3.49 1.20 0.23"}}, "run_times": ["a search for a fragment's poses with the learned potential PET-MAD (80 atoms): 803 s on 16 vCPUs (Intel Xeon).", "a search for a step's saddles with the learned potential PET-MAD (80 atoms): 1,509 s on 16 vCPUs (AMD EPYC).", "rev-vdW-DF2 search for a saddle and its ends in our DFT code, with the learned potential PET-MAD choosing the steps, 2 runs (80 atoms): 328 to 1,776 s each on 16 vCPUs (AMD EPYC, Intel Xeon).", "rev-vdW-DF2 relaxation of a slab in our DFT code (64 atoms): 21 s on 16 vCPUs (AMD EPYC).", "rev-vdW-DF2 single point on a slab in our DFT code, with a search for lower electronic states, 3 runs (64 to 80 atoms): 12 to 264 s each on 16 vCPUs (AMD EPYC, Intel Xeon).", "r²SCAN+rVV10 single point on a slab in our DFT code, with a search for lower electronic states, 2 runs (64 to 80 atoms): 72 to 112 s each on 16 vCPUs (AMD EPYC).", "optB88-vdW single point on a slab in our DFT code, with a search for lower electronic states, 2 runs (64 to 80 atoms): 21 to 33 s each on 16 vCPUs (AMD EPYC).", "RPBE single point on a slab in our DFT code, with a search for lower electronic states, 2 runs (64 to 80 atoms): 18 to 36 s each on 16 vCPUs (AMD EPYC, Intel Xeon).", "searches for saddles and their ends with a learned potential, and not DFT (80 atoms): 9 s on one shared H100.", "rev-vdW-DF2 force constants of an adsorbate by finite differences in our DFT code, 3 runs (80 atoms): 299 to 1,357 s each on 16 vCPUs (AMD EPYC, Intel Xeon)."]}